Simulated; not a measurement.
{"material": "amorphous Sn₀.₆Al₀.₄O₁.₈ on GaN", "family": "amorphous insulators on GaN and silicon carbide", "design": {"channel": "GaN", "host": "Sn", "guest": "Al", "share": 0.4, "nitrogen": 0}, "what": "one periodic stack of amorphous Sn₀.₆Al₀.₄O₁.₈ and GaN(0001), with two interfaces", "formula": "Al18Ga120Sn27H18N120O90", "method": "Quenched from the melt with the learned potential PET-MAD, and partly relaxed in r²SCAN with the channel's inner planes held. The barriers use this stack's line-up, HSE06 edges for the channel, and dielectric-dependent PBE0 edges for the vibrating glass. The channel is two mirrored halves, whose backs are capped with hydrogen and face each other across a gap.", "check_against_measurements": {"summary": "Barriers for holes were compared with 18 photoemission values from three groups, mostly of simple oxides on GaN. A change of insulator within one group's values was 0.63 eV off, against 1.03 eV for predicting no change, but among the metal oxides alone it was hardly better than predicting no change. Barriers for electrons failed the same check (1.6 eV off, no better than no change), and oxynitrides, the interface's own dipole and the other properties are unchecked.", "properties": {"barrier for holes": {"bar": "missed, with an error in a change of 0.63 eV, where 0.5 was allowed and predicting no change gives 1.03", "least_change_taken_as_resolved": "0.65 eV"}}, "failed": {"barrier for electrons": "an error in a change of 1.63 eV, against a bar of 0.50 and 1.60 for predicting no change"}}, "known_limit": "Against 12 measured cases on GaN and SiC, ten of this method's conduction edges were within about 0.8 eV, as often high as low. MgO's was about 3 eV too low, and that of an oxide of Al and Ti 1.5 eV too high. So a change in the barrier for electrons between insulators was no better than predicting none.", "caveats": ["By our own rule, a cell is partly crystallised if its cations' strongest Bragg peak is over half a perfect crystal's. Glassy ones have 0.15 to 0.4 of it, and some lie between.", "The hybrid's gaps of these glasses can miss those of real films by about 2 eV either way. Silica's is 9.9 eV against a measured 8.9 (Afanas'ev and Stesmans, 2000), and MgO's barriers on GaN are 2.3 eV for holes and 0.1 for electrons, against a measured 1.2 and 2.8 (Supardan and colleagues, 2019)."], "quench_ps": 13.8, "partly_crystallised": false, "strongest_bragg_peak_of_the_cations": 0.337, "barriers_ev": {"electrons": -0.087, "holes": 0.894}, "r2scan_gap_at_one_k_point_ev": 1.288, "largest_force_left_ev_angstrom": 0.36, "structure_from_learned_potential": {"lattice_angstrom": [[9.567, 5.524, 0.0], [-9.567, 5.524, 0.0], [0.0, 0.0, 47.752]], "sites_fractional": [["Ga", 0.0024, 0.5018, 0.5879], ["Ga", 0.166, 0.8338, 0.5895], ["Ga", 0.0035, 0.9983, 0.5883], ["Ga", 0.1661, 0.33, 0.5901], ["Ga", 0.3346, 0.6693, 0.5872], ["Ga", 0.3356, 0.1681, 0.5886], ["Ga", 0.5079, 0.4996, 0.5864], ["Ga", 0.6648, 0.8274, 0.5872], ["Ga", 0.5042, 0.9994, 0.5857], ["Ga", 0.6679, 0.3293, 0.5865], ["Ga", 0.8357, 0.6625, 0.5881], ["Ga", 0.8363, 0.1703, 0.5883], ["N", 0.1672, 0.6685, 0.5742], ["N", 0.3341, 0.0001, 0.5754], ["N", 0.1687, 0.1669, 0.5749], ["N", 0.3352, 0.4985, 0.5764], ["N", 0.501, 0.831, 0.5728], ["N", 0.5001, 0.3282, 0.5733], ["N", 0.6732, 0.6672, 0.573], ["N", 0.8348, 0.9998, 0.5761], ["N", 0.6705, 0.1653, 0.5726], ["N", 0.8344, 0.4965, 0.574], ["N", 0.001, 0.8324, 0.574], ["N", 0.0049, 0.3356, 0.5745], ["Ga", 0.1663, 0.6672, 0.5335], ["Ga", 0.3328, 0.9999, 0.5339], ["Ga", 0.167, 0.167, 0.5338], ["Ga", 0.3332, 0.4994, 0.5342], ["Ga", 0.5002, 0.8329, 0.5327], ["Ga", 0.4999, 0.3321, 0.533], ["Ga", 0.6682, 0.6671, 0.533], ["Ga", 0.8336, 0.0001, 0.5342], ["Ga", 0.6676, 0.1668, 0.5327], ["Ga", 0.8336, 0.4998, 0.5334], ["Ga", 0.0002, 0.8331, 0.5336], ["Ga", 0.0008, 0.3338, 0.5338], ["N", 0.0, 0.5, 0.5198], ["N", 0.1667, 0.8333, 0.5198], ["N", 0.0, 0.0, 0.5198], ["N", 0.1667, 0.3333, 0.5198], ["N", 0.3333, 0.6667, 0.5198], ["N", 0.3333, 0.1667, 0.5198], ["N", 0.5, 0.5, 0.5198], ["N", 0.6667, 0.8333, 0.5198], ["N", 0.5, 0.0, 0.5198], ["N", 0.6667, 0.3333, 0.5198], ["N", 0.8333, 0.6667, 0.5198], ["N", 0.8333, 0.1667, 0.5198], ["Ga", 0.0, 0.5, 0.4788], ["Ga", 0.1667, 0.8333, 0.4788], ["Ga", 0.0, 0.0, 0.4788], ["Ga", 0.1667, 0.3333, 0.4788], ["Ga", 0.3333, 0.6667, 0.4788], ["Ga", 0.3333, 0.1667, 0.4788], ["Ga", 0.5, 0.5, 0.4788], ["Ga", 0.6667, 0.8333, 0.4788], ["Ga", 0.5, 0.0, 0.4788], ["Ga", 0.6667, 0.3333, 0.4788], ["Ga", 0.8333, 0.6667, 0.4788], ["Ga", 0.8333, 0.1667, 0.4788], ["N", 0.1667, 0.6667, 0.4654], ["N", 0.3333, 1.0, 0.4654], ["N", 0.1667, 0.1667, 0.4654], ["N", 0.3333, 0.5, 0.4654], ["N", 0.5, 0.8333, 0.4654], ["N", 0.5, 0.3333, 0.4654], ["N", 0.6667, 0.6667, 0.4654], ["N", 0.8333, 1.0, 0.4654], ["N", 0.6667, 0.1667, 0.4654], ["N", 0.8333, 0.5, 0.4654], ["N", 0.0, 0.8333, 0.4654], ["N", 1.0, 0.3333, 0.4654], ["Ga", 0.1667, 0.6667, 0.4244], ["Ga", 0.3333, 1.0, 0.4244], ["Ga", 0.1667, 0.1667, 0.4244], ["Ga", 0.3333, 0.5, 0.4244], ["Ga", 0.5, 0.8333, 0.4244], ["Ga", 0.5, 0.3333, 0.4244], ["Ga", 0.6667, 0.6667, 0.4244], ["Ga", 0.8333, 1.0, 0.4244], ["Ga", 0.6667, 0.1667, 0.4244], ["Ga", 0.8333, 0.5, 0.4244], ["Ga", 0.0, 0.8333, 0.4244], ["Ga", 1.0, 0.3333, 0.4244], ["N", 0.0, 0.5, 0.411], ["N", 0.1667, 0.8333, 0.411], ["N", 0.0, 0.0, 0.411], ["N", 0.1667, 0.3333, 0.411], ["N", 0.3333, 0.6667, 0.411], ["N", 0.3333, 0.1667, 0.411], ["N", 0.5, 0.5, 0.411], ["N", 0.6667, 0.8333, 0.411], ["N", 0.5, 0.0, 0.411], ["N", 0.6667, 0.3333, 0.411], ["N", 0.8333, 0.6667, 0.411], ["N", 0.8333, 0.1667, 0.411], ["Ga", 0.0, 0.5, 0.37], ["Ga", 0.1667, 0.8333, 0.37], ["Ga", 0.0, 0.0, 0.37], ["Ga", 0.1667, 0.3333, 0.37], ["Ga", 0.3333, 0.6667, 0.37], ["Ga", 0.3333, 0.1667, 0.37], ["Ga", 0.5, 0.5, 0.37], ["Ga", 0.6667, 0.8333, 0.37], ["Ga", 0.5, 0.0, 0.37], ["Ga", 0.6667, 0.3333, 0.37], ["Ga", 0.8333, 0.6667, 0.37], ["Ga", 0.8333, 0.1667, 0.37], ["N", 0.1667, 0.6667, 0.3566], ["N", 0.3333, 1.0, 0.3566], ["N", 0.1667, 0.1667, 0.3566], ["N", 0.3333, 0.5, 0.3566], ["N", 0.5, 0.8333, 0.3566], ["N", 0.5, 0.3333, 0.3566], ["N", 0.6667, 0.6667, 0.3566], ["N", 0.8333, 1.0, 0.3566], ["N", 0.6667, 0.1667, 0.3566], ["N", 0.8333, 0.5, 0.3566], ["N", 0.0, 0.8333, 0.3566], ["N", 1.0, 0.3333, 0.3566], ["H", 0.3333, 1.0, 0.3352], ["H", 0.1667, 0.1667, 0.3352], ["H", 0.3333, 0.5, 0.3352], ["H", 0.5, 0.8333, 0.3352], ["H", 0.6667, 0.6667, 0.3352], ["H", 0.6667, 0.1667, 0.3352], ["H", 0.8333, 0.5, 0.3352], ["H", 0.0, 0.8333, 0.3352], ["H", 1.0, 0.3333, 0.3352], ["Ga", 0.0023, 0.5014, 0.9981], ["Ga", 0.1668, 0.832, 0.0001], ["Ga", 0.0037, 0.002, 0.0003], ["Ga", 0.1704, 0.3402, 0.0002], ["Ga", 0.3319, 0.6658, 0.0001], ["Ga", 0.3377, 0.166, 0.9998], ["Ga", 0.5045, 0.4997, 0.0017], ["Ga", 0.6703, 0.836, 0.0018], ["Ga", 0.5023, 0.0005, 0.9996], ["Ga", 0.6694, 0.3352, 0.9982], ["Ga", 0.837, 0.667, 0.9981], ["Ga", 0.8365, 0.168, 0.0009], ["N", 0.1676, 0.6667, 0.0138], ["N", 0.3349, 0.9983, 0.0137], ["N", 0.172, 0.1713, 0.013], ["N", 0.3379, 0.5021, 0.0142], ["N", 0.4999, 0.8331, 0.0136], ["N", 0.5024, 0.3317, 0.0137], ["N", 0.6725, 0.6691, 0.0138], ["N", 0.8375, 0.0012, 0.0143], ["N", 0.669, 0.1691, 0.0132], ["N", 0.8349, 0.4996, 0.0127], ["N", 0.9995, 0.834, 0.0135], ["N", 0.0013, 0.3359, 0.0138], ["Ga", 0.1665, 0.6664, 0.0541], ["Ga", 0.3334, 0.9993, 0.0541], ["Ga", 0.1678, 0.1676, 0.0539], ["Ga", 0.3338, 0.5003, 0.0544], ["Ga", 0.4994, 0.8333, 0.0542], ["Ga", 0.5006, 0.3326, 0.0542], ["Ga", 0.6685, 0.6672, 0.0543], ["Ga", 0.8343, 0.0003, 0.0546], ["Ga", 0.667, 0.1675, 0.0539], ["Ga", 0.8337, 0.4998, 0.0533], ["Ga", 0.9993, 0.8329, 0.054], ["Ga", 0.0001, 0.3343, 0.0541], ["N", 0.0, 0.5, 0.0678], ["N", 0.1667, 0.8333, 0.0678], ["N", 0.0, 0.0, 0.0678], ["N", 0.1667, 0.3333, 0.0678], ["N", 0.3333, 0.6667, 0.0678], ["N", 0.3333, 0.1667, 0.0678], ["N", 0.5, 0.5, 0.0678], ["N", 0.6667, 0.8333, 0.0678], ["N", 0.5, 0.0, 0.0678], ["N", 0.6667, 0.3333, 0.0678], ["N", 0.8333, 0.6667, 0.0678], ["N", 0.8333, 0.1667, 0.0678], ["Ga", 0.0, 0.5, 0.1088], ["Ga", 0.1667, 0.8333, 0.1088], ["Ga", 0.0, 0.0, 0.1088], ["Ga", 0.1667, 0.3333, 0.1088], ["Ga", 0.3333, 0.6667, 0.1088], ["Ga", 0.3333, 0.1667, 0.1088], ["Ga", 0.5, 0.5, 0.1088], ["Ga", 0.6667, 0.8333, 0.1088], ["Ga", 0.5, 0.0, 0.1088], ["Ga", 0.6667, 0.3333, 0.1088], ["Ga", 0.8333, 0.6667, 0.1088], ["Ga", 0.8333, 0.1667, 0.1088], ["N", 0.1667, 0.6667, 0.1222], ["N", 0.3333, 1.0, 0.1222], ["N", 0.1667, 0.1667, 0.1222], ["N", 0.3333, 0.5, 0.1222], ["N", 0.5, 0.8333, 0.1222], ["N", 0.5, 0.3333, 0.1222], ["N", 0.6667, 0.6667, 0.1222], ["N", 0.8333, 1.0, 0.1222], ["N", 0.6667, 0.1667, 0.1222], ["N", 0.8333, 0.5, 0.1222], ["N", 0.0, 0.8333, 0.1222], ["N", 1.0, 0.3333, 0.1222], ["Ga", 0.1667, 0.6667, 0.1632], ["Ga", 0.3333, 1.0, 0.1632], ["Ga", 0.1667, 0.1667, 0.1632], ["Ga", 0.3333, 0.5, 0.1632], ["Ga", 0.5, 0.8333, 0.1632], ["Ga", 0.5, 0.3333, 0.1632], ["Ga", 0.6667, 0.6667, 0.1632], ["Ga", 0.8333, 1.0, 0.1632], ["Ga", 0.6667, 0.1667, 0.1632], ["Ga", 0.8333, 0.5, 0.1632], ["Ga", 0.0, 0.8333, 0.1632], ["Ga", 1.0, 0.3333, 0.1632], ["N", 0.0, 0.5, 0.1766], ["N", 0.1667, 0.8333, 0.1766], ["N", 0.0, 0.0, 0.1766], ["N", 0.1667, 0.3333, 0.1766], ["N", 0.3333, 0.6667, 0.1766], ["N", 0.3333, 0.1667, 0.1766], ["N", 0.5, 0.5, 0.1766], ["N", 0.6667, 0.8333, 0.1766], ["N", 0.5, 0.0, 0.1766], ["N", 0.6667, 0.3333, 0.1766], ["N", 0.8333, 0.6667, 0.1766], ["N", 0.8333, 0.1667, 0.1766], ["Ga", 0.0, 0.5, 0.2176], ["Ga", 0.1667, 0.8333, 0.2176], ["Ga", 0.0, 0.0, 0.2176], ["Ga", 0.1667, 0.3333, 0.2176], ["Ga", 0.3333, 0.6667, 0.2176], ["Ga", 0.3333, 0.1667, 0.2176], ["Ga", 0.5, 0.5, 0.2176], ["Ga", 0.6667, 0.8333, 0.2176], ["Ga", 0.5, 0.0, 0.2176], ["Ga", 0.6667, 0.3333, 0.2176], ["Ga", 0.8333, 0.6667, 0.2176], ["Ga", 0.8333, 0.1667, 0.2176], ["N", 0.1667, 0.6667, 0.231], ["N", 0.3333, 1.0, 0.231], ["N", 0.1667, 0.1667, 0.231], ["N", 0.3333, 0.5, 0.231], ["N", 0.5, 0.8333, 0.231], ["N", 0.5, 0.3333, 0.231], ["N", 0.6667, 0.6667, 0.231], ["N", 0.8333, 1.0, 0.231], ["N", 0.6667, 0.1667, 0.231], ["N", 0.8333, 0.5, 0.231], ["N", 0.0, 0.8333, 0.231], ["N", 1.0, 0.3333, 0.231], ["H", 0.3333, 1.0, 0.2523], ["H", 0.1667, 0.1667, 0.2523], ["H", 0.3333, 0.5, 0.2523], ["H", 0.5, 0.8333, 0.2523], ["H", 0.6667, 0.6667, 0.2523], ["H", 0.6667, 0.1667, 0.2523], ["H", 0.8333, 0.5, 0.2523], ["H", 0.0, 0.8333, 0.2523], ["H", 1.0, 0.3333, 0.2523], ["O", 0.5698, 0.4492, 0.7693], ["Al", 0.2054, 0.1435, 0.7132], ["O", 0.8433, 0.1695, 0.7633], ["O", 0.5461, 0.162, 0.6678], ["O", 0.2197, 0.2765, 0.6874], ["O", 0.9602, 0.2074, 0.6743], ["Al", 0.9163, 0.3059, 0.7], ["Sn", 0.634, 0.6302, 0.6538], ["O", 0.0484, 0.1231, 0.729], ["O", 0.6177, 0.6311, 0.9147], ["O", 0.8618, 0.3508, 0.8671], ["O", 0.4615, 0.4432, 0.6683], ["O", 0.0343, 0.9937, 0.6788], ["O", 0.8436, 0.2084, 0.6262], ["Sn", 0.024, 0.1867, 0.9401], ["O", 0.5321, 0.8168, 0.9162], ["Al", 0.8753, 0.5299, 0.6536], ["Sn", 0.4997, 0.6579, 0.9436], ["O", 0.4443, 0.5042, 0.8674], ["O", 0.512, 0.3318, 0.9155], ["O", 0.1319, 0.9577, 0.7425], ["Al", 0.1495, 0.1993, 0.8459], ["Sn", 0.1804, 0.6925, 0.6522], ["O", 0.0501, 0.3836, 0.7244], ["O", 0.1396, 0.8251, 0.9626], ["O", 0.7461, 0.1939, 0.7097], ["O", 0.6805, 0.4983, 0.8627], ["O", 0.6646, 0.1465, 0.9153], ["O", 0.6571, 0.8359, 0.9633], ["O", 0.7613, 0.0126, 0.8135], ["O", 0.309, 0.044, 0.7849], ["O", 0.1455, 0.649, 0.9185], ["O", 0.4421, 0.0229, 0.7243], ["O", 0.0129, 0.1095, 0.7854], ["Al", 0.1571, 0.5097, 0.9377], ["O", 0.8569, 0.8656, 0.7716], ["Al", 0.6737, 0.1514, 0.6436], ["O", 0.3468, 0.2285, 0.7388], ["O", 0.2985, 0.2177, 0.8655], ["O", 0.0171, 0.5085, 0.6272], ["Sn", 0.4672, 0.6826, 0.883], ["O", 0.632, 0.928, 0.7635], ["Sn", 0.8687, 0.5291, 0.8678], ["O", 0.1533, 0.8352, 0.6282], ["Sn", 0.1757, 0.9983, 0.9384], ["O", 0.8716, 0.662, 0.6257], ["O", 0.8471, 0.6845, 0.7346], ["O", 0.3326, 0.518, 0.9148], ["Sn", 0.5322, 0.3247, 0.6504], ["O", 0.5481, 0.7981, 0.8483], ["O", 0.0363, 0.3418, 0.9152], ["O", 0.8576, 0.0555, 0.9141], ["O", 0.1717, 0.0836, 0.8235], ["O", 0.3312, 0.7059, 0.6251], ["Sn", 0.8469, 0.9961, 0.6769], ["O", 0.3344, 0.0054, 0.9135], ["O", 0.8061, 0.4706, 0.779], ["Al", 0.6889, 0.1125, 0.8277], ["Al", 0.4049, 0.0266, 0.688], ["Al", 0.1044, 0.7242, 0.8272], ["O", 0.0507, 0.4154, 0.7887], ["O", 0.9849, 0.1225, 0.863], ["Al", 0.0008, 0.3422, 0.6465], ["O", 0.8473, 0.6475, 0.9598], ["O", 0.1908, 0.1845, 0.9205], ["Sn", 0.7738, 0.6361, 0.7731], ["Sn", 0.8874, 0.2121, 0.8856], ["O", 0.0458, 0.7134, 0.8644], ["Sn", 0.5588, 0.5022, 0.8318], ["Al", 0.8079, 0.0032, 0.7785], ["Sn", 0.5056, 0.8374, 0.6482], ["O", 0.5289, 0.5134, 0.9637], ["O", 0.2865, 0.0876, 0.6865], ["Al", 0.9032, 0.421, 0.8011], ["O", 0.5035, 0.0187, 0.8276], ["Sn", 0.2061, 0.8127, 0.8914], ["O", 0.3566, 0.8574, 0.6719], ["Al", 0.6322, 0.3303, 0.787], ["Sn", 0.9312, 0.891, 0.7303], ["Sn", 0.7822, 0.9249, 0.8492], ["Sn", 0.3293, 0.4911, 0.689], ["Sn", 0.1717, 0.1564, 0.6528], ["O", 0.8951, 0.3926, 0.67], ["O", 0.815, 0.8033, 0.6616], ["O", 0.4996, 0.6868, 0.6736], ["O", 0.8574, 0.5468, 0.9122], ["Sn", 0.243, 0.4937, 0.8072], ["O", 0.2643, 0.9008, 0.8456], ["O", 0.5086, 0.2992, 0.8169], ["O", 0.0289, 0.9915, 0.6268], ["O", 0.5723, 0.4917, 0.621], ["Sn", 0.354, 0.3471, 0.8976], ["O", 0.177, 0.3637, 0.8385], ["Al", 0.9847, 0.8223, 0.6471], ["O", 0.5281, 0.0161, 0.9614], ["O", 0.0247, 0.5253, 0.9604], ["Sn", 0.679, 0.999, 0.9371], ["O", 0.1312, 0.2998, 0.6289], ["O", 0.7412, 0.2701, 0.8104], ["O", 0.4095, 0.5123, 0.7256], ["O", 0.6658, 0.2987, 0.6247], ["O", 0.6784, 0.0054, 0.6642], ["O", 0.0568, 0.8312, 0.9145], ["O", 0.4452, 0.5609, 0.8099], ["O", 0.1555, 0.3601, 0.9624], ["Sn", 0.0947, 0.9795, 0.7856], ["O", 0.653, 0.3366, 0.9594], ["O", 0.5427, 0.0045, 0.6229], ["Al", 0.3983, 0.8341, 0.8394], ["O", 0.1823, 0.5184, 0.6691], ["Sn", 0.0528, 0.2735, 0.7569], ["O", 0.3422, 0.1994, 0.6283], ["O", 0.0115, 0.6921, 0.6694], ["O", 0.3257, 0.6401, 0.9617], ["O", 0.2571, 0.6897, 0.8193], ["O", 0.3376, 0.7579, 0.8743], ["Sn", 0.6517, 0.0862, 0.7421], ["Al", 0.4065, 0.4045, 0.7523], ["Al", 0.3901, 0.1018, 0.7513], ["O", 0.2558, 0.3792, 0.7723], ["O", 0.3478, 0.1378, 0.9618], ["O", 0.7814, 0.9141, 0.7137], ["O", 0.9617, 0.5453, 0.8275], ["O", 0.7101, 0.4958, 0.6663], ["O", 0.031, 0.0267, 0.9617], ["O", 0.7253, 0.0717, 0.8623], ["Al", 0.0076, 0.6644, 0.9387], ["O", 0.0431, 0.7945, 0.8011], ["O", 0.5666, 0.1874, 0.7642], ["Sn", 0.3612, 0.0943, 0.8262], ["Sn", 0.5125, 0.1618, 0.9348], ["Sn", 0.6839, 0.51, 0.9336], ["O", 0.8441, 0.1444, 0.9632], ["O", 0.6169, 0.7729, 0.624], ["O", 0.7311, 0.6481, 0.8129]]}, "structure_after_r2scan": {"lattice_angstrom": [[9.567, 5.524, 0.0], [-9.567, 5.524, 0.0], [0.0, 0.0, 47.752]], "sites_fractional": [["Ga", 0.0003, 0.5015, 0.5875], ["Ga", 0.1646, 0.8338, 0.5886], ["Ga", 0.0017, 0.9984, 0.5887], ["Ga", 0.1627, 0.3292, 0.5902], ["Ga", 0.332, 0.6691, 0.5869], ["Ga", 0.3342, 0.1694, 0.5885], ["Ga", 0.5046, 0.5, 0.5863], ["Ga", 0.6625, 0.8275, 0.5872], ["Ga", 0.5018, 0.9997, 0.5851], ["Ga", 0.6659, 0.3295, 0.5862], ["Ga", 0.8334, 0.6625, 0.5869], ["Ga", 0.8336, 0.1707, 0.5881], ["N", 0.1651, 0.6683, 0.5739], ["N", 0.3322, 0.0012, 0.5752], ["N", 0.1663, 0.1664, 0.5752], ["N", 0.3319, 0.4981, 0.5763], ["N", 0.499, 0.8311, 0.5728], ["N", 0.4989, 0.3298, 0.5734], ["N", 0.6701, 0.667, 0.573], ["N", 0.8334, 0.9999, 0.5764], ["N", 0.6683, 0.1658, 0.5725], ["N", 0.8327, 0.4964, 0.5737], ["N", 0.9993, 0.8334, 0.574], ["N", 0.0027, 0.3354, 0.5744], ["Ga", 0.1661, 0.6672, 0.5333], ["Ga", 0.3326, 0.0003, 0.5337], ["Ga", 0.1667, 0.1669, 0.5339], ["Ga", 0.3324, 0.4992, 0.5341], ["Ga", 0.5, 0.8329, 0.5326], ["Ga", 0.4997, 0.3323, 0.533], ["Ga", 0.6677, 0.667, 0.5328], ["Ga", 0.8335, 0.0002, 0.5342], ["Ga", 0.6675, 0.1669, 0.5326], ["Ga", 0.8334, 0.4996, 0.5331], ["Ga", 0.0, 0.8336, 0.5335], ["Ga", 0.0007, 0.3338, 0.5337], ["N", 0.0, 0.5, 0.5198], ["N", 0.1667, 0.8333, 0.5198], ["N", 0.0, 0.0, 0.5198], ["N", 0.1667, 0.3333, 0.5198], ["N", 0.3333, 0.6667, 0.5198], ["N", 0.3333, 0.1667, 0.5198], ["N", 0.5, 0.5, 0.5198], ["N", 0.6667, 0.8333, 0.5198], ["N", 0.5, 0.0, 0.5198], ["N", 0.6667, 0.3333, 0.5198], ["N", 0.8333, 0.6667, 0.5198], ["N", 0.8333, 0.1667, 0.5198], ["Ga", 0.0, 0.5, 0.4788], ["Ga", 0.1667, 0.8333, 0.4788], ["Ga", 0.0, 0.0, 0.4788], ["Ga", 0.1667, 0.3333, 0.4788], ["Ga", 0.3333, 0.6667, 0.4788], ["Ga", 0.3333, 0.1667, 0.4788], ["Ga", 0.5, 0.5, 0.4788], ["Ga", 0.6667, 0.8333, 0.4788], ["Ga", 0.5, 0.0, 0.4788], ["Ga", 0.6667, 0.3333, 0.4788], ["Ga", 0.8333, 0.6667, 0.4788], ["Ga", 0.8333, 0.1667, 0.4788], ["N", 0.1667, 0.6667, 0.4654], ["N", 0.3333, 1.0, 0.4654], ["N", 0.1667, 0.1667, 0.4654], ["N", 0.3333, 0.5, 0.4654], ["N", 0.5, 0.8333, 0.4654], ["N", 0.5, 0.3333, 0.4654], ["N", 0.6667, 0.6667, 0.4654], ["N", 0.8333, 1.0, 0.4654], ["N", 0.6667, 0.1667, 0.4654], ["N", 0.8333, 0.5, 0.4654], ["N", 0.0, 0.8333, 0.4654], ["N", 1.0, 0.3333, 0.4654], ["Ga", 0.1667, 0.6667, 0.4244], ["Ga", 0.3333, 1.0, 0.4244], ["Ga", 0.1667, 0.1667, 0.4244], ["Ga", 0.3333, 0.5, 0.4244], ["Ga", 0.5, 0.8333, 0.4244], ["Ga", 0.5, 0.3333, 0.4244], ["Ga", 0.6667, 0.6667, 0.4244], ["Ga", 0.8333, 1.0, 0.4244], ["Ga", 0.6667, 0.1667, 0.4244], ["Ga", 0.8333, 0.5, 0.4244], ["Ga", 0.0, 0.8333, 0.4244], ["Ga", 1.0, 0.3333, 0.4244], ["N", 0.0, 0.5, 0.411], ["N", 0.1667, 0.8333, 0.411], ["N", 0.0, 0.0, 0.411], ["N", 0.1667, 0.3333, 0.411], ["N", 0.3333, 0.6667, 0.411], ["N", 0.3333, 0.1667, 0.411], ["N", 0.5, 0.5, 0.411], ["N", 0.6667, 0.8333, 0.411], ["N", 0.5, 0.0, 0.411], ["N", 0.6667, 0.3333, 0.411], ["N", 0.8333, 0.6667, 0.411], ["N", 0.8333, 0.1667, 0.411], ["Ga", 0.0, 0.5, 0.37], ["Ga", 0.1667, 0.8333, 0.37], ["Ga", 0.0, 0.0, 0.37], ["Ga", 0.1667, 0.3333, 0.37], ["Ga", 0.3333, 0.6667, 0.37], ["Ga", 0.3333, 0.1667, 0.37], ["Ga", 0.5, 0.5, 0.37], ["Ga", 0.6667, 0.8333, 0.37], ["Ga", 0.5, 0.0, 0.37], ["Ga", 0.6667, 0.3333, 0.37], ["Ga", 0.8333, 0.6667, 0.37], ["Ga", 0.8333, 0.1667, 0.37], ["N", 0.1667, 0.6667, 0.3566], ["N", 0.3333, 1.0, 0.3566], ["N", 0.1667, 0.1667, 0.3566], ["N", 0.3333, 0.5, 0.3566], ["N", 0.5, 0.8333, 0.3566], ["N", 0.5, 0.3333, 0.3566], ["N", 0.6667, 0.6667, 0.3566], ["N", 0.8333, 1.0, 0.3566], ["N", 0.6667, 0.1667, 0.3566], ["N", 0.8333, 0.5, 0.3566], ["N", 0.0, 0.8333, 0.3566], ["N", 1.0, 0.3333, 0.3566], ["H", 0.3333, 1.0, 0.3352], ["H", 0.1667, 0.1667, 0.3352], ["H", 0.3333, 0.5, 0.3352], ["H", 0.5, 0.8333, 0.3352], ["H", 0.6667, 0.6667, 0.3352], ["H", 0.6667, 0.1667, 0.3352], ["H", 0.8333, 0.5, 0.3352], ["H", 0.0, 0.8333, 0.3352], ["H", 1.0, 0.3333, 0.3352], ["Ga", 0.9991, 0.5026, 0.9977], ["Ga", 0.1629, 0.8321, 0.9996], ["Ga", 0.9996, 0.0019, 1.0], ["Ga", 0.1666, 0.3398, 0.9995], ["Ga", 0.3276, 0.6658, 0.001], ["Ga", 0.3325, 0.1659, 0.0004], ["Ga", 0.5014, 0.4993, 0.0021], ["Ga", 0.6667, 0.8349, 0.0023], ["Ga", 0.4987, 0.0009, 0.0003], ["Ga", 0.6661, 0.3354, 0.9985], ["Ga", 0.8343, 0.6677, 0.9982], ["Ga", 0.833, 0.168, 0.001], ["N", 0.1634, 0.6672, 0.0136], ["N", 0.3312, 0.9983, 0.0134], ["N", 0.1673, 0.171, 0.0126], ["N", 0.3343, 0.5012, 0.0138], ["N", 0.4968, 0.8336, 0.0136], ["N", 0.4992, 0.3313, 0.0135], ["N", 0.6695, 0.6685, 0.0137], ["N", 0.8342, 0.0012, 0.014], ["N", 0.6661, 0.1693, 0.013], ["N", 0.8321, 0.5001, 0.0124], ["N", 0.9969, 0.8349, 0.0132], ["N", 0.9984, 0.3367, 0.0132], ["Ga", 0.1657, 0.6666, 0.0542], ["Ga", 0.3328, 0.9992, 0.0542], ["Ga", 0.1669, 0.1676, 0.054], ["Ga", 0.3331, 0.4999, 0.0546], ["Ga", 0.499, 0.8334, 0.0545], ["Ga", 0.5002, 0.3326, 0.0544], ["Ga", 0.6682, 0.6671, 0.0545], ["Ga", 0.8341, 0.0004, 0.0547], ["Ga", 0.6667, 0.1677, 0.0541], ["Ga", 0.8335, 0.5, 0.0535], ["Ga", 0.9991, 0.8332, 0.054], ["Ga", 0.9999, 0.3346, 0.054], ["N", 0.0, 0.5, 0.0678], ["N", 0.1667, 0.8333, 0.0678], ["N", 0.0, 0.0, 0.0678], ["N", 0.1667, 0.3333, 0.0678], ["N", 0.3333, 0.6667, 0.0678], ["N", 0.3333, 0.1667, 0.0678], ["N", 0.5, 0.5, 0.0678], ["N", 0.6667, 0.8333, 0.0678], ["N", 0.5, 0.0, 0.0678], ["N", 0.6667, 0.3333, 0.0678], ["N", 0.8333, 0.6667, 0.0678], ["N", 0.8333, 0.1667, 0.0678], ["Ga", 0.0, 0.5, 0.1088], ["Ga", 0.1667, 0.8333, 0.1088], ["Ga", 0.0, 0.0, 0.1088], ["Ga", 0.1667, 0.3333, 0.1088], ["Ga", 0.3333, 0.6667, 0.1088], ["Ga", 0.3333, 0.1667, 0.1088], ["Ga", 0.5, 0.5, 0.1088], ["Ga", 0.6667, 0.8333, 0.1088], ["Ga", 0.5, 0.0, 0.1088], ["Ga", 0.6667, 0.3333, 0.1088], ["Ga", 0.8333, 0.6667, 0.1088], ["Ga", 0.8333, 0.1667, 0.1088], ["N", 0.1667, 0.6667, 0.1222], ["N", 0.3333, 1.0, 0.1222], ["N", 0.1667, 0.1667, 0.1222], ["N", 0.3333, 0.5, 0.1222], ["N", 0.5, 0.8333, 0.1222], ["N", 0.5, 0.3333, 0.1222], ["N", 0.6667, 0.6667, 0.1222], ["N", 0.8333, 1.0, 0.1222], ["N", 0.6667, 0.1667, 0.1222], ["N", 0.8333, 0.5, 0.1222], ["N", 0.0, 0.8333, 0.1222], ["N", 1.0, 0.3333, 0.1222], ["Ga", 0.1667, 0.6667, 0.1632], ["Ga", 0.3333, 1.0, 0.1632], ["Ga", 0.1667, 0.1667, 0.1632], ["Ga", 0.3333, 0.5, 0.1632], ["Ga", 0.5, 0.8333, 0.1632], ["Ga", 0.5, 0.3333, 0.1632], ["Ga", 0.6667, 0.6667, 0.1632], ["Ga", 0.8333, 1.0, 0.1632], ["Ga", 0.6667, 0.1667, 0.1632], ["Ga", 0.8333, 0.5, 0.1632], ["Ga", 0.0, 0.8333, 0.1632], ["Ga", 1.0, 0.3333, 0.1632], ["N", 0.0, 0.5, 0.1766], ["N", 0.1667, 0.8333, 0.1766], ["N", 0.0, 0.0, 0.1766], ["N", 0.1667, 0.3333, 0.1766], ["N", 0.3333, 0.6667, 0.1766], ["N", 0.3333, 0.1667, 0.1766], ["N", 0.5, 0.5, 0.1766], ["N", 0.6667, 0.8333, 0.1766], ["N", 0.5, 0.0, 0.1766], ["N", 0.6667, 0.3333, 0.1766], ["N", 0.8333, 0.6667, 0.1766], ["N", 0.8333, 0.1667, 0.1766], ["Ga", 0.0, 0.5, 0.2176], ["Ga", 0.1667, 0.8333, 0.2176], ["Ga", 0.0, 0.0, 0.2176], ["Ga", 0.1667, 0.3333, 0.2176], ["Ga", 0.3333, 0.6667, 0.2176], ["Ga", 0.3333, 0.1667, 0.2176], ["Ga", 0.5, 0.5, 0.2176], ["Ga", 0.6667, 0.8333, 0.2176], ["Ga", 0.5, 0.0, 0.2176], ["Ga", 0.6667, 0.3333, 0.2176], ["Ga", 0.8333, 0.6667, 0.2176], ["Ga", 0.8333, 0.1667, 0.2176], ["N", 0.1667, 0.6667, 0.231], ["N", 0.3333, 1.0, 0.231], ["N", 0.1667, 0.1667, 0.231], ["N", 0.3333, 0.5, 0.231], ["N", 0.5, 0.8333, 0.231], ["N", 0.5, 0.3333, 0.231], ["N", 0.6667, 0.6667, 0.231], ["N", 0.8333, 1.0, 0.231], ["N", 0.6667, 0.1667, 0.231], ["N", 0.8333, 0.5, 0.231], ["N", 0.0, 0.8333, 0.231], ["N", 1.0, 0.3333, 0.231], ["H", 0.3333, 1.0, 0.2523], ["H", 0.1667, 0.1667, 0.2523], ["H", 0.3333, 0.5, 0.2523], ["H", 0.5, 0.8333, 0.2523], ["H", 0.6667, 0.6667, 0.2523], ["H", 0.6667, 0.1667, 0.2523], ["H", 0.8333, 0.5, 0.2523], ["H", 0.0, 0.8333, 0.2523], ["H", 1.0, 0.3333, 0.2523], ["O", 0.5457, 0.4513, 0.7677], ["Al", 0.1791, 0.1362, 0.712], ["O", 0.8226, 0.168, 0.7643], ["O", 0.5364, 0.1627, 0.6671], ["O", 0.2064, 0.2772, 0.6868], ["O", 0.9463, 0.208, 0.6746], ["Al", 0.8981, 0.3041, 0.6999], ["Sn", 0.6288, 0.6334, 0.6541], ["O", 0.0315, 0.1278, 0.7302], ["O", 0.6048, 0.6361, 0.9147], ["O", 0.8589, 0.372, 0.8672], ["O", 0.4592, 0.4436, 0.6712], ["O", 0.0257, 0.0039, 0.6837], ["O", 0.8354, 0.2091, 0.6257], ["Sn", 0.0109, 0.1864, 0.939], ["O", 0.5158, 0.8199, 0.9175], ["Al", 0.8663, 0.5267, 0.6526], ["Sn", 0.485, 0.6562, 0.9445], ["O", 0.4217, 0.5024, 0.8675], ["O", 0.5011, 0.3354, 0.9151], ["O", 0.1127, 0.958, 0.741], ["Al", 0.1347, 0.1877, 0.8454], ["Sn", 0.1734, 0.6902, 0.6518], ["O", 0.0265, 0.3847, 0.7251], ["O", 0.1318, 0.828, 0.9619], ["O", 0.728, 0.1892, 0.7095], ["O", 0.6677, 0.5143, 0.8625], ["O", 0.6503, 0.1504, 0.9159], ["O", 0.6464, 0.8332, 0.9636], ["O", 0.7427, 0.0051, 0.8142], ["O", 0.2981, 0.0413, 0.7835], ["O", 0.1433, 0.6552, 0.917], ["O", 0.4258, 0.0235, 0.7233], ["O", 0.9901, 0.1046, 0.7857], ["Al", 0.1512, 0.5138, 0.9376], ["O", 0.8343, 0.8624, 0.7697], ["Al", 0.6659, 0.1536, 0.6431], ["O", 0.3247, 0.2259, 0.7378], ["O", 0.2883, 0.2195, 0.8647], ["O", 0.0094, 0.5073, 0.6269], ["Sn", 0.4722, 0.6871, 0.8844], ["O", 0.6113, 0.9276, 0.7641], ["Sn", 0.8549, 0.5447, 0.8674], ["O", 0.1437, 0.8286, 0.6271], ["Sn", 0.1631, 0.9982, 0.9378], ["O", 0.8584, 0.658, 0.6248], ["O", 0.8236, 0.6824, 0.7322], ["O", 0.3186, 0.5182, 0.9156], ["Sn", 0.5257, 0.3281, 0.6506], ["O", 0.6214, 0.7822, 0.8563], ["O", 0.0142, 0.3441, 0.9161], ["O", 0.8362, 0.063, 0.9121], ["O", 0.176, 0.105, 0.8192], ["O", 0.3254, 0.7054, 0.6248], ["Sn", 0.8371, 0.9983, 0.6769], ["O", 0.3286, 0.0105, 0.9137], ["O", 0.785, 0.4739, 0.7768], ["Al", 0.6738, 0.1141, 0.8253], ["Al", 0.3934, 0.0278, 0.6868], ["Al", 0.0732, 0.7157, 0.8245], ["O", 0.0306, 0.4193, 0.7891], ["O", 0.9811, 0.0572, 0.8617], ["Al", 0.9919, 0.3405, 0.6465], ["O", 0.8403, 0.6509, 0.9594], ["O", 0.1736, 0.1818, 0.9186], ["Sn", 0.7456, 0.6353, 0.7701], ["Sn", 0.8318, 0.2335, 0.8936], ["O", 0.0456, 0.7151, 0.8628], ["Sn", 0.5456, 0.5193, 0.8321], ["Al", 0.7883, 0.9985, 0.7782], ["Sn", 0.4987, 0.8389, 0.6477], ["O", 0.5211, 0.5142, 0.9635], ["O", 0.2746, 0.0894, 0.6847], ["Al", 0.8791, 0.4232, 0.7996], ["O", 0.489, 0.0141, 0.8245], ["Sn", 0.2066, 0.8204, 0.8902], ["O", 0.3478, 0.8591, 0.6709], ["Al", 0.6118, 0.3368, 0.7853], ["Sn", 0.9115, 0.89, 0.7288], ["Sn", 0.7898, 0.96, 0.8515], ["Sn", 0.3202, 0.4908, 0.6881], ["Sn", 0.1674, 0.1543, 0.6531], ["O", 0.8808, 0.3888, 0.6693], ["O", 0.8136, 0.8073, 0.6615], ["O", 0.4897, 0.6858, 0.6728], ["O", 0.8454, 0.5514, 0.9117], ["Sn", 0.2142, 0.4796, 0.8085], ["O", 0.2643, 0.9288, 0.8493], ["O", 0.497, 0.3122, 0.8162], ["O", 0.026, 0.9883, 0.6281], ["O", 0.5533, 0.492, 0.6222], ["Sn", 0.3393, 0.3463, 0.8971], ["O", 0.1362, 0.3423, 0.8389], ["Al", 0.9758, 0.8131, 0.6452], ["O", 0.5189, 0.0207, 0.9613], ["O", 0.0195, 0.5314, 0.9595], ["Sn", 0.6642, 0.9947, 0.9387], ["O", 0.1214, 0.2946, 0.6289], ["O", 0.7211, 0.2718, 0.8094], ["O", 0.3792, 0.5119, 0.7263], ["O", 0.6601, 0.3031, 0.6246], ["O", 0.6701, 0.0066, 0.6635], ["O", 0.0512, 0.8329, 0.913], ["O", 0.417, 0.5761, 0.8142], ["O", 0.1453, 0.3579, 0.9615], ["Sn", 0.0847, 0.9876, 0.7836], ["O", 0.6446, 0.3383, 0.9593], ["O", 0.5351, 0.0062, 0.6225], ["Al", 0.3587, 0.8428, 0.8364], ["O", 0.1715, 0.5155, 0.6684], ["Sn", 0.0309, 0.2725, 0.7568], ["O", 0.3375, 0.2018, 0.6281], ["O", 0.0031, 0.6894, 0.6684], ["O", 0.3141, 0.6406, 0.9623], ["O", 0.226, 0.6964, 0.8183], ["O", 0.3574, 0.7739, 0.8704], ["Sn", 0.6336, 0.0846, 0.7421], ["Al", 0.3801, 0.4002, 0.7514], ["Al", 0.3757, 0.1042, 0.7499], ["O", 0.2351, 0.3755, 0.7737], ["O", 0.3329, 0.1412, 0.9616], ["O", 0.7614, 0.9151, 0.7131], ["O", 0.9256, 0.5473, 0.8257], ["O", 0.705, 0.4994, 0.6658], ["O", 0.0175, 0.0256, 0.9606], ["O", 0.7268, 0.0982, 0.8611], ["Al", 0.0026, 0.6696, 0.9381], ["O", 0.0288, 0.8073, 0.8013], ["O", 0.5514, 0.1939, 0.7627], ["Sn", 0.3554, 0.1082, 0.8247], ["Sn", 0.4967, 0.1669, 0.9363], ["Sn", 0.6737, 0.515, 0.9342], ["O", 0.8321, 0.1425, 0.9627], ["O", 0.6148, 0.7771, 0.6241], ["O", 0.7076, 0.6515, 0.8098]]}, "definitions": "The barrier for holes is the channel's valence edge less the insulator's, and that for electrons is the insulator's conduction edge less the channel's. By our own rule, the glass's valence edge passes over one filled level for every 20 anions, which in oxides usually puts it 0.2 to 0.7 eV under the highest, and with nitrogen can put it further. Its conduction edge passes over up to as many empty levels that are spread over fewer than ten atoms.", "run_times": ["r²SCAN and HSE06 on the channel's crystal (4 atoms): 11 s on 16 vCPUs (Intel Xeon).", "melt, quench and vibrations of the glass with PET-MAD, 6 runs (112 atoms): 1,920 to 2,768 s each on 4 vCPUs (AMD EPYC).", "r²SCAN relaxation of the glass in the DFT code, 6 runs (112 atoms): 139 to 294 s each on 16 vCPUs (AMD EPYC, Intel Xeon).", "levels of the glass in the DFT code, once with HSE06 and twice with dielectric-dependent PBE0, 6 runs (112 atoms): 239 to 422 s each on 16 vCPUs (AMD EPYC, Intel Xeon).", "melt and quench of the insulator on the channel with PET-MAD, 10 runs (303 atoms): 1,075 to 1,761 s each on 16 vCPUs (AMD EPYC).", "r²SCAN relaxation of the stack in the DFT code, 10 runs (393 atoms): 393 to 1,209 s each on 16 vCPUs (Intel Xeon)."]}